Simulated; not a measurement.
{"formula": "CrNiGe", "space_group": "P-62m", "property": "plasma frequency and Fermi velocity", "method": {"name": "r²SCAN", "program": "The DFT code and BoltzTraP2 26.3.1", "known_error": "In our tests on 28 metals, its plasma frequencies missed the measured ones by 13% in the median and were mostly too high, most of all in the magnets Fe and FeSn, at 1.7 and 2.6 times the measured."}, "notes": ["BoltzTraP2 interpolated the bands from 637 irreducible k-points. The sums over the Fermi surface are at 300 K, without spin–orbit coupling, averaged over magnetic domains. The plasma frequency is Drude's, unscreened. All electrons are taken to have one mean free path λ, which isn't calculated. Correlations that make electrons heavier are left out.", "These are the figures of the magnetic order that is given, and can change much with that order.", "The remaining notes are on the crystal's structure and ground state.", "r²SCAN can give a metal moments that are too large, or that the real one lacks, and can choose the wrong order.", "r²SCAN's large moments on Cr made several metals' volumes over 5% too large in our tests."], "caution": "The crystal's structure or ground state is in some doubt; see the notes after the results.", "values": {"plasma_frequency_eV": 1.98, "rms_fermi_velocity_1e5_m_per_s": 2.45, "resistivity_times_mean_free_path_1e-16_ohm_m2": 32.7, "lowest_plasma_frequency_eV": 1.56, "highest_plasma_frequency_eV": 2.63, "resistivity_times_mean_free_path_along_best_axis_1e-16_ohm_m2": 19.7, "resistivity_times_mean_free_path_along_worst_axis_1e-16_ohm_m2": 48.6}, "structure": {"cell": {"a": 6.103, "c": 3.724}, "sites": [["Cr", "3f", 0.423, 0, 0], ["Ni", "3g", 0.7554, 0, 0.5], ["Ge", "1a", 0, 0, 0], ["Ge", "2d", "1/3", "2/3", 0.5]], "relaxed_in": "r²SCAN", "starting_structure": "a calculated one from the Open Quantum Materials Database"}, "ground_state": {"method": "r²SCAN", "program": "dft", "energy_above_hull_meV_per_atom": 0, "magnetic_order": "antiferromagnetic"}, "notes_on_the_results": {"notes": ["The plasma frequency is 1.56 eV in the ab plane and 2.63 along c, with a root mean square of 1.98. On their own k-mesh, these sums have 0.33 states per eV and atom at the Fermi level.", "The resistivity times λ is 48.6 × 10⁻¹⁶ Ω m² in the ab plane and 19.7 along c, with a harmonic mean of 32.7.", "The remaining notes are on the crystal's structure and ground state.", "A non-collinear magnetic order, of which none was calculated, is likely to be lower.", "In its magnetic order, a distortion strains the crystal by up to 0.7% and shifts atoms by up to 0.06 Å, which is averaged out in the structure that is given."]}, "run_times": {"this_property": ["r²SCAN single point with band energies, 6 runs (18 atoms, 416 k-points, spin-polarised): from 62 s (bands at 95 k-points) to 3.1 min (bands at 320 k-points) on 16 vCPUs (AMD EPYC), summing to 13 min.", "BoltzTraP2, band interpolation and Boltzmann transport, 3 runs (18 atoms, 16 bands): from 4 s (95 irreducible k-points) to 8 s (637 irreducible k-points) on 4 vCPUs (AMD EPYC), summing to 16 s.", "Together these used 3.4 vCPU-hours."]}}